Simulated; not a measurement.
{"formula": "CuSbS2", "space_group": "Pnma", "property": "one free layer's structure and bands, and the energy to peel it off the crystal", "method": {"name": "r²SCAN+rVV10, with HSE06 for the gap that is marked so", "program": "dft", "known_error": "In our tests its exfoliation energies lay within the wide scatter of measurements for three crystals and 35% under the one measurement for a fourth, the gaps of 11 monolayers were on average a fifth narrower than tunnelling spectra give on a substrate (which itself narrows them), and the ionisation energies of three dichalcogenides were within 0.15 eV of the usual values on a substrate, so that with the narrow gaps their affinities came out 0.4 to 0.6 eV too large, while wide-gap BN's ionisation energy was 1.5 eV too small. Those tests were all without HSE06."}, "notes": ["X lies along the layer's a, and Y along its b.", "The layer's other figures leave out spin–orbit coupling.", "The layer was relaxed with about 14 Å of vacuum between its images, keeping its symmetry, and wasn't tested for distortions or unstable vibrations. Its cell is converged to about 0.3% by its stress, with any steps made between relaxations in fixed cells.", "The space group and the ground state are the bulk crystal's, as are the sizes of the errors in the later notes, though their warnings about the method hold for the layer too.", "The remaining notes are on the crystal's structure and ground state.", "A crystal with this formula and space group has been made, but this one began from another, predicted structure, and needn't have the same arrangement of atoms.", "r²SCAN+rVV10 puts Cu's and Ag's filled d levels too high, so such a compound's gap is typically 0.6 to 1.1 eV too narrow, and can close."], "caution": "Some of these results are doubtful; see the notes after them.", "values": {"exfoliation_energy_meV_per_Å2": 23.8, "exfoliation_energy_meV_per_atom": 71, "exfoliation_energy_from_a_better_stacking_meV_per_Å2": 28.8, "layer_band_gap_eV": 1.12, "layer_gap_is_direct": false, "layer_least_direct_gap_eV": 1.33, "layer_valence_top_at": "Γ", "layer_conduction_bottom_at": "Y", "layer_band_gap_hse06_eV": 1.79, "layer_band_gap_with_spin_orbit_eV": 1.08, "layer_ionisation_energy_eV": 4.96, "layer_electron_affinity_eV": 3.84, "layer_magnetic_order": "none", "layer_thickness_between_outermost_nuclei_Å": 5.43, "layer_strain_when_freed_percent": {"least": -1.0, "greatest": -0.1}, "layer_spacing_in_the_crystal_Å": 7.44, "shortest_contact_between_layers_Å": 3.18}, "structure": {"free_layer": {"layer_group_in_its_standard_setting": "p2_1/m11", "cell": {"a": 3.821, "b": 6.19, "gamma": 90.0}, "columns": ["element", "x", "y", "height_Å"], "atoms": [["Cu", 0.75, 0.9215, -0.612], ["Cu", 0.25, 0.0785, 0.612], ["Sb", 0.25, 0.53, -1.966], ["Sb", 0.75, 0.47, 1.966], ["S", 0.75, 0.7815, -2.715], ["S", 0.75, 0.2804, -0.263], ["S", 0.25, 0.7196, 0.263], ["S", 0.25, 0.2185, 2.715]], "relaxed_in": "r²SCAN+rVV10"}, "bulk_crystal": {"cell": {"a": 14.874, "b": 3.859, "c": 6.198}, "sites": [["Cu", "4c", 0.0408, 0.25, 0.0852], ["Sb", "4c", 0.37, 0.25, 0.9823], ["S", "4c", 0.0196, 0.25, 0.7254], ["S", "4c", 0.1822, 0.25, 0.2279]], "relaxed_in": "r²SCAN+rVV10", "starting_structure": "a calculated one from the Alexandria database"}}, "ground_state": {"method": "r²SCAN+rVV10", "program": "dft", "energy_above_hull_meV_per_atom": 99, "magnetic_order": "none"}, "notes_on_the_results": {"notes": ["By an estimate from runs of rigid layers, the crystal would gain 5.0 meV/Å² by sliding its layers to another stacking.", "Where the edges lie is less sure than the gap, since other valleys may come close.", "In HSE06, by the DFT code, at the same positions and without spin–orbit coupling, the layer's gap is 1.79 eV, indirect by 0.31 eV. The crystal's gap in HSE06 is 1.50 eV.", "In the DFT code's r²SCAN+rVV10, the layer's gap is 1.08 eV with spin–orbit coupling and 1.12 eV without.", "The shortest contact between the crystal's layers is Sb–S, which may be partly a chemical bond, unlike those in the van der Waals crystals of our tests.", "The remaining notes are on the crystal's structure and ground state.", "Another structure of this formula, a measured one (COD 9009503) in space group Pnma too but with its atoms arranged differently, lies 97 meV per atom below the crystal."]}, "run_times": {"this_property": ["r²SCAN+rVV10 single point, 27 runs (16 atoms, 120 k-points): 10 to 22 s each on 16 vCPUs (AMD EPYC), summing to 8.4 min.", "r²SCAN+rVV10 single point, 3 runs (8 atoms, cell with vacuum): from 9 s (18 k-points) to 13 s (40 k-points) on 4 vCPUs (AMD EPYC), summing to 32 s.", "r²SCAN+rVV10 relaxation in a fixed cell, 4 runs (8 atoms, 40 k-points, cell with vacuum): from 9 s (5 steps) to 10 s (7 steps) on 16 vCPUs (AMD EPYC), summing to 37 s.", "r²SCAN+rVV10 single point with band energies, 2 runs (8 atoms, bands at 68 k-points, cell with vacuum): 9 s (24 k-points) and 10 s (20 k-points) on 16 vCPUs (AMD EPYC).", "r²SCAN+rVV10 single point with band energies, 2 runs (8 atoms, bands at 25 k-points, cell with vacuum): 14 s (20 k-points) and 30 s (24 k-points) on 4 vCPUs.", "HSE06 single point with band energies, 2 runs: 19 s (8 atoms, 30 k-points, bands at 3 k-points) and 31 s (16 atoms, 64 k-points, bands at 5 k-points) on 32 vCPUs (AMD EPYC).", "r²SCAN+rVV10+SOC single point with band energies (8 atoms, 18 k-points, bands at 13 k-points, cell with vacuum): 9 s on 16 vCPUs (AMD EPYC).", "Together these used 3.1 vCPU-hours."]}}